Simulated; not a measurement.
{"formula": "Sc12Ni5Sn", "space_group": "Immm", "property": "plasma frequency and Fermi velocity", "method": {"name": "r²SCAN", "program": "The DFT code and BoltzTraP2 26.3.1", "known_error": "In our tests on 28 metals, its plasma frequencies missed the measured ones by 13% in the median and were mostly too high, most of all in the magnets Fe and FeSn, at 1.7 and 2.6 times the measured."}, "notes": ["BoltzTraP2 interpolated the bands from 677 irreducible k-points. The sums over the Fermi surface are at 300 K, without spin–orbit coupling. The plasma frequency is Drude's, unscreened. All electrons are taken to have one mean free path λ, which isn't calculated. Correlations that make electrons heavier are left out.", "These are the figures of the magnetic order that is given, and can change much with that order."], "caution": "The crystal's structure or ground state is in some doubt; see the notes after the results.", "values": {"plasma_frequency_eV": 1.69, "rms_fermi_velocity_1e5_m_per_s": 1.54, "resistivity_times_mean_free_path_1e-16_ohm_m2": 30.0, "lowest_plasma_frequency_eV": 1.43, "highest_plasma_frequency_eV": 1.98, "resistivity_times_mean_free_path_along_best_axis_1e-16_ohm_m2": 25.1, "resistivity_times_mean_free_path_along_worst_axis_1e-16_ohm_m2": 37.0, "spin_polarisation_of_current_percent": 0}, "structure": {"cell": {"a": 8.714, "b": 8.816, "c": 9.233}, "sites": [["Sc", "8l", 0, 0.1966, 0.217], ["Sc", "8m", 0.3013, 0, 0.3224], ["Sc", "8n", 0.2878, 0.1822, 0], ["Ni", "2a", 0, 0, 0], ["Ni", "4g", 0, 0.358, 0], ["Ni", "4j", 0.5, 0, 0.1284], ["Sn", "2c", 0.5, 0.5, 0]], "relaxed_in": "r²SCAN", "starting_structure": "a calculated one from the Alexandria database"}, "ground_state": {"method": "r²SCAN", "program": "dft", "energy_above_hull_meV_per_atom": 0, "magnetic_order": "ferromagnetic", "kind_of_order_is_decided_in_this_method": false}, "notes_on_the_results": {"notes": ["The plasma frequency is 1.98 eV along b, 1.60 along a and 1.43 along c, with a root mean square of 1.69.", "The resistivity times λ is 25.1 × 10⁻¹⁶ Ω m² along b, 30.3 along a and 37.0 along c, with a harmonic mean of 30.0.", "The mean plasma frequency is 1.19 eV for the majority spin and 1.19 eV for the minority spin, which add in squares. In these sums the two spins have 0.53 and 0.37 states per eV and atom, with root-mean-square velocities of 1.42 and 1.69 × 10⁵ m/s. With one relaxation time, the current's spin polarisation is 0%.", "The remaining notes are on the crystal's structure and ground state.", "The magnetic order is undecided, since the lowest states are too close to rank with confidence. DFT often gives a metal weak moments that the real one lacks, so this one's may not be real."]}, "run_times": {"this_property": ["r²SCAN single point with band energies, 8 runs (18 atoms, 256 k-points, spin-polarised): from 58 s (bands at 46 k-points) to 2.6 min (bands at 320 k-points) on 16 vCPUs (AMD EPYC), summing to 15 min.", "BoltzTraP2, band interpolation and Boltzmann transport, 4 runs (18 atoms, 18 bands): from 6 s (46 irreducible k-points) to 8 s (677 irreducible k-points) on 4 vCPUs (AMD EPYC), summing to 27 s.", "Together these used 4.0 vCPU-hours."]}}